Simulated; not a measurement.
{"formula": "CoFe(PO4)F", "space_group": "Cc", "property": "electric field gradients and quadrupole couplings", "method": {"name": "r²SCAN+U (U = 2.3 eV on Co and 2.5 eV on Fe)", "program": "dft", "known_error": "In our tests on 74 crystals, none a known magnet or with a U, 83 quadrupole couplings lay typically 10% from the measured ones, but small ones can be far off, and in four salts with nearly degenerate d orbitals Fe's Mössbauer splittings were mostly 1.6 to 3 times too large."}, "notes": ["The gradients are for atoms at rest. Vzz is the tensor's principal value of largest size. A coupling is the size of eQVzz/h, for the isotope's tabulated quadrupole moment Q (Stone, IAEA, INDC(NDS)-0833, 2021). A site's number counts its element's sites in the structure's order.", "The gradients are those of the magnetic state, whose order, uneven filling of the orbitals or slight distortion can give a site a gradient or an asymmetry that the structure's symmetry forbids. Where it makes a site's atoms differ, the largest is given. An NQR line leaves out the hyperfine field of that order, which would split it.", "The remaining notes are on the crystal's structure and ground state.", "In our tests on oxides, the gap in r²SCAN with a U missed measured ones by 0.5 eV on average, and was about as often too wide as too narrow.", "r²SCAN+U can choose the wrong magnetic order, or give one to a crystal that really has none."], "caution": "Some of these results are doubtful; see the notes after them.", "values": {"sites": {"Co1": {"Vzz_1e21_V_per_m2": 8.69, "asymmetry": 0.67, "Vzz_axis": "at 69° to its shortest bond (to O)", "isotope": "59Co", "quadrupole_coupling_size_MHz": 88.3, "highest_NQR_line_MHz": 18.0}, "Co2": {"Vzz_1e21_V_per_m2": 9.28, "asymmetry": 0.43, "Vzz_axis": "at 32° to its shortest bond (to F)", "isotope": "59Co", "quadrupole_coupling_size_MHz": 94.3, "highest_NQR_line_MHz": 19.8}, "Fe1": {"Vzz_1e21_V_per_m2": 19.1, "asymmetry": 0.33}, "Fe2": {"Vzz_1e21_V_per_m2": 19.0, "asymmetry": 0.46}, "P1": {"Vzz_1e21_V_per_m2": 0.91, "asymmetry": 0.1}, "P2": {"Vzz_1e21_V_per_m2": -0.68, "asymmetry": 0.52}, "O1": {"Vzz_1e21_V_per_m2": 8.91, "asymmetry": 0.79, "isotope": "17O", "quadrupole_coupling_size_MHz": 5.52, "highest_NQR_line_MHz": 1.51}, "O2": {"Vzz_1e21_V_per_m2": 8.53, "asymmetry": 0.61, "isotope": "17O", "quadrupole_coupling_size_MHz": 5.28, "highest_NQR_line_MHz": 1.49}, "O3": {"Vzz_1e21_V_per_m2": 8.37, "asymmetry": 0.65, "isotope": "17O", "quadrupole_coupling_size_MHz": 5.18, "highest_NQR_line_MHz": 1.45}, "O4": {"Vzz_1e21_V_per_m2": 8.66, "asymmetry": 0.81, "isotope": "17O", "quadrupole_coupling_size_MHz": 5.36, "highest_NQR_line_MHz": 1.46}, "O5": {"Vzz_1e21_V_per_m2": 8.29, "asymmetry": 0.5, "isotope": "17O", "quadrupole_coupling_size_MHz": 5.13, "highest_NQR_line_MHz": 1.47}, "O6": {"Vzz_1e21_V_per_m2": 9.18, "asymmetry": 0.55, "isotope": "17O", "quadrupole_coupling_size_MHz": 5.68, "highest_NQR_line_MHz": 1.62}, "O7": {"Vzz_1e21_V_per_m2": 8.87, "asymmetry": 0.69, "isotope": "17O", "quadrupole_coupling_size_MHz": 5.49, "highest_NQR_line_MHz": 1.53}, "O8": {"Vzz_1e21_V_per_m2": 8.47, "asymmetry": 0.57, "isotope": "17O", "quadrupole_coupling_size_MHz": 5.24, "highest_NQR_line_MHz": 1.49}, "F1": {"Vzz_1e21_V_per_m2": 5.24, "asymmetry": 0.93}, "F2": {"Vzz_1e21_V_per_m2": -6.16, "asymmetry": 0.68}}}, "structure": {"cell": {"a": 13.023, "b": 6.443, "c": 9.833, "beta": 118.68}, "sites": [["Co", "4a", 0, 0.0957, 0], ["Co", "4a", 0.0961, 0.2654, 0.3512], ["Fe", "4a", 0.2131, 0.2796, 0.8613], ["Fe", "4a", 0.3157, 0.1071, 0.2171], ["P", "4a", 0.3281, 0.3999, 0.6644], ["P", "4a", 0.4805, 0.087, 0.0517], ["O", "4a", 0.0202, 0.2222, 0.494], ["O", "4a", 0.0734, 0.4676, 0.7174], ["O", "4a", 0.2319, 0.4563, 0.4997], ["O", "4a", 0.2841, 0.2135, 0.721], ["O", "4a", 0.3497, 0.4215, 0.2792], ["O", "4a", 0.364, 0.1357, 0.0508], ["O", "4a", 0.4414, 0.3451, 0.6609], ["O", "4a", 0.464, 0.0937, 0.4407], ["F", "4a", 0.1291, 0.0799, 0.933], ["F", "4a", 0.1618, 0.1259, 0.2208]], "relaxed_in": "r²SCAN+U (U = 2.3 eV on Co and 2.5 eV on Fe)", "starting_structure": "a calculated one from the Materials Project"}, "ground_state": {"method": "r²SCAN+U", "program": "dft", "energy_above_hull_meV_per_atom": 2, "magnetic_order": "antiferromagnetic"}, "notes_on_the_results": {"notes": ["By Löwdin's projections, Co1's d orbitals hold 7.19 electrons, and dxy + dx²−y² − (dxz + dyz)/2 − dz² is +0.25, with z along the axis of Vzz; Co2's d orbitals hold 7.19 electrons, and dxy + dx²−y² − (dxz + dyz)/2 − dz² is +0.25, with z along the axis of Vzz. These counts move charge from anions to cations, so they compare only between sites with like neighbours, and to about 0.03 electron. A positive imbalance makes Vzz more positive, but uneven p orbitals, which aren't counted, often outweigh it.", "Where the asymmetry is near 1, Vzz's sign and axis say little.", "The remaining notes are on the crystal's structure and ground state.", "The electrons with a U may settle in several states, and this is the lowest that a search found in this cell."]}, "run_times": {"this_property": ["r²SCAN+U single point with electric field gradients (32 atoms, 120 k-points, spin-polarised): 3.1 min on 16 vCPUs (AMD EPYC).", "r²SCAN+U single point (32 atoms, 120 k-points, spin-polarised): 3.9 min on 16 vCPUs (AMD EPYC).", "Together these used 1.9 vCPU-hours."]}}